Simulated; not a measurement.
{"formula": "BaSn2O3", "space_group": "Cmcm", "property": "phonon spectrum", "method": {"name": "harmonic phonons by finite displacements in r²SCAN", "program": "The DFT code for the forces and phonopy 4.13 for the dynamical matrices, with our own scripts for the force constants, their interpolation and the sums", "known_error": "In our tests of r²SCAN on insulators without moments, the highest optical frequency at Γ, without any longitudinal shift, was typically 1.3% from the measured one (91 crystals) and the entropy at 298 K 1.2% (62), with nine in ten within about 6 and 4%, but one soft polar mode was 30% too low. Those tests had phonopy's usual interpolation, and not this one, which hasn't been tested against measurement. It's least sure for the softest sound waves, which it can make too stiff or too soft, and so for the displacements, above all in layers, chains or molecules."}, "notes": ["The force constants are from frozen waves at 6 distinct wavevectors, on a superlattice that is at least 11 Å across. One further wave was calculated apart, and the interpolation doesn't use it.", "The LO–TO splitting is from Born charges and ε∞ found by perturbation theory with r²SCAN.", "The optical frequencies at Γ are without the shift of the longitudinal modes.", "The sums over the modes are given whether or not the crystal survives to each temperature, and leave out anharmonicity and thermal expansion.", "An instability between the calculated wavevectors could be missed, as could a weak one to a uniform strain.", "The Debye temperature is that of a Debye spectrum with the same mean frequency, and can lie far from the usual one, which rests on the sound waves.", "Wavevectors q are in the reciprocal axes of the conventional cell. After ≡ comes the shortest equivalent one.", "The values leave out spin–orbit coupling."], "caution": "Some of these results are doubtful; see the notes after them.", "structure": {"cell": {"a": 6.272, "b": 9.735, "c": 8.184}, "sites": [["Ba", "4c", 0, -0.0011, 0.25], ["Sn", "8f", 0, 0.3369, 0.5047], ["O", "4c", 0, 0.7068, 0.25], ["O", "8e", 0.2829, 0, 0]], "relaxed_in": "r²SCAN", "starting_structure": "a calculated one from the Open Quantum Materials Database"}, "values": {"has_imaginary_modes": false, "highest_frequency_cm-1": 679, "optical_frequencies_at_gamma_cm-1": [45, 50, 59, 66, 67, 75, 80, 94, 101, 105, 122, 138, 162, 181, 184, 195, 214, 234, 249, 258, 258, 267, 352, 399, 407, 412, 415, 416, 447, 493, 528, 591, 633], "highest_longitudinal_frequency_at_gamma_cm-1": 679, "frequencies_at_zone_boundary_cm-1": {"q = (1, 0, 0) ≡ (0, 1, 0)": [13, 38, 44, 52, 58, 72, 73, 76, 88, 89, 97, 100, 105, 121, 143, 147, 171, 189, 200, 218, 219, 247, 254, 260, 282, 364, 399, 403, 409, 415, 465, 507, 552, 560, 597, 626], "q = (1/2, 1/2, 0)": [25, 52, 57, 58, 61, 65, 69, 70, 70, 80, 92, 93, 93, 143, 144, 147, 178, 186, 196, 211, 223, 227, 270, 277, 315, 324, 407, 408, 408, 439, 454, 505, 509, 516, 602, 611], "q = (0, 0, 1/2)": [33, 33, 46, 46, 69, 69, 70, 70, 73, 73, 88, 88, 115, 115, 153, 153, 173, 173, 203, 203, 243, 243, 255, 255, 323, 323, 407, 407, 410, 410, 439, 439, 513, 513, 664, 664], "q = (1/2, 1/2, 1/2)": [42, 42, 56, 56, 61, 61, 73, 73, 79, 79, 94, 94, 122, 122, 152, 152, 166, 166, 201, 201, 238, 238, 273, 273, 308, 308, 408, 408, 435, 435, 465, 465, 512, 512, 630, 630], "q = (1, 0, 1/2) ≡ (0, 1, 1/2)": [44, 44, 56, 56, 66, 66, 74, 74, 85, 85, 101, 101, 108, 108, 156, 156, 166, 166, 202, 202, 233, 233, 251, 251, 334, 334, 406, 406, 408, 408, 489, 489, 534, 534, 641, 641]}, "dispersion_cm-1": {"(ζ, 0, 0)": {"ζ = 0": [0, 0, 0, 45, 50, 59, 66, 67, 75, 80, 94, 101, 122, 132, 138, 162, 183, 184, 195, 214, 234, 249, 258, 258, 267, 352, 407, 412, 415, 416, 447, 471, 493, 528, 591, 633], "ζ = 1/2*": [26, 45, 52, 55, 61, 65, 73, 74, 77, 85, 86, 92, 97, 135, 142, 151, 176, 187, 198, 211, 221, 228, 273, 277, 311, 325, 402, 402, 412, 441, 473, 486, 505, 523, 603, 612], "ζ = 1": [13, 38, 44, 52, 58, 72, 73, 76, 88, 89, 97, 100, 105, 121, 143, 147, 171, 189, 200, 218, 219, 247, 254, 260, 282, 364, 399, 403, 409, 415, 465, 507, 552, 560, 597, 626]}, "(0, ζ, 0)": {"ζ = 0": [0, 0, 0, 45, 50, 59, 66, 67, 75, 94, 99, 101, 105, 122, 138, 164, 181, 184, 195, 214, 248, 249, 258, 258, 267, 360, 399, 407, 412, 415, 416, 493, 528, 567, 591, 633], "ζ = 1/2*": [3, 30, 47, 49, 64, 64, 69, 74, 77, 81, 96, 99, 104, 129, 132, 157, 177, 188, 196, 215, 230, 247, 257, 261, 278, 363, 397, 405, 414, 415, 441, 501, 538, 565, 596, 629], "ζ = 1": [13, 38, 44, 52, 58, 72, 73, 76, 88, 89, 97, 100, 105, 121, 143, 147, 171, 189, 200, 218, 219, 247, 254, 260, 282, 364, 399, 403, 409, 415, 465, 507, 552, 560, 597, 626]}, "(0, 0, ζ)": {"ζ = 0": [0, 0, 0, 47, 50, 59, 66, 67, 75, 80, 94, 105, 111, 122, 138, 162, 181, 184, 195, 214, 234, 249, 258, 267, 273, 352, 399, 407, 412, 415, 435, 447, 493, 528, 633, 679], "ζ = 1/4*": [19, 25, 37, 45, 55, 65, 66, 68, 76, 80, 86, 100, 112, 127, 133, 167, 173, 180, 197, 210, 237, 251, 253, 257, 295, 344, 402, 408, 411, 413, 436, 444, 500, 524, 644, 676], "ζ = 1/2": [33, 33, 46, 46, 69, 69, 70, 70, 73, 73, 88, 88, 115, 115, 153, 153, 173, 173, 203, 203, 243, 243, 255, 255, 323, 323, 407, 407, 410, 410, 439, 439, 513, 513, 664, 664]}}, "density_of_states": {"bin_width_cm-1": 40, "percent_of_modes": [4, 22, 11, 7, 8, 7, 7, 4, 2, 0, 11, 4, 5, 3, 0, 4, 1]}, "mean_frequency_cm-1": 239, "mean_frequency_by_element_cm-1": {"Ba": 85, "Sn": 143, "O": 355}, "debye_temperature_of_the_mean_frequency_K": 459, "widest_gap_cm-1": 33, "branch_groups": [{"branches": 26, "range_cm-1": [0, 364], "kinetic_energy_percent": {"Sn": 43, "O": 34, "Ba": 23}}, {"branches": 8, "range_cm-1": [397, 567], "kinetic_energy_percent": {"O": 92}}, {"branches": 2, "range_cm-1": [591, 679], "kinetic_energy_percent": {"O": 94}}], "zero_point_energy_meV_per_atom": 44.5, "vibrational_free_energy_meV_per_atom": {"50 K": 44, "100 K": 39, "200 K": 20, "298 K": -8, "600 K": -133, "1000 K": -358}, "vibrational_entropy_J_per_K_mol_atoms": {"50 K": 5.1, "100 K": 12.2, "200 K": 23.3, "298 K": 31.4, "600 K": 47.4, "1000 K": 59.9}, "isochoric_heat_capacity_J_per_K_mol_atoms": {"50 K": 7.6, "100 K": 13.0, "200 K": 18.9, "298 K": 21.5, "600 K": 24.0, "1000 K": 24.6}, "isochoric_specific_heat_at_298_K_J_per_g_K": 0.306, "mean_on_site_force_constant_N_per_m": {"Ba": 74, "Sn": 227, "O": 143}, "rms_displacement_along_one_axis_at_298_K_Å": null, "rms_displacement_along_one_axis_at_0_K_Å": null, "rms_displacement_by_axis_at_298_K_Å": null}, "ground_state": {"method": "r²SCAN", "program": "dft", "energy_above_hull_meV_per_atom": 88, "magnetic_order": "none"}, "notes_on_the_results": {"notes": ["For the interpolation, each force constant, apart from the dipoles' part, which is summed by Ewald's method, is shared among its pair's periodic images, with weights that fall as the seventh power of their distance, and the shares are then adjusted to meet Born and Huang's conditions of rotational invariance and zero stress. That leaves the modes at the superlattice's own wavevectors as they were calculated.", "Calculated apart, the lowest mode is 14 cm⁻¹ at q = (1/4, 0, 0), where the interpolation gives 8.", "No mode is imaginary at the wavevectors that were calculated. Between them the interpolation dips to 6i cm⁻¹ in a few modes, which is probably its own error.", "The zone's boundary is listed only where a wave doubles the cell. The softest mode there has 52% of its kinetic energy on Ba and 40% on O, and moves the atoms mostly along a. O moves furthest.", "The displacements are unsettled and may be far off, and the sums at 50 to 200 K are less sure than the rest, since they rest on the longest waves, which the interpolation makes too soft.", "The dispersion's lines are in the reciprocal axes of the conventional cell, and run from Γ up to the wave that doubles the primitive cell. A point with * is interpolated, which is least sure for the lowest branches, and can make a real mode imaginary, or an imaginary one real. At ζ = 0 the longitudinal modes have their shift for that direction. Here the interpolation may well make the lowest modes too soft.", "The remaining notes are on the crystal's structure and ground state.", "Another structure of this formula, one from OQMD in space group C2/c, lies 5 meV per atom below the crystal.", "At its size, the gap in r²SCAN is typically 20 to 40% too narrow, by our tests, and can be under half the real one."]}, "run_times": {"this_property": ["r²SCAN single point, 2 runs (12 atoms): 20 s (96 k-points) and 21 s (128 k-points) on 4 vCPUs (AMD EPYC).", "r²SCAN single point, 55 runs: from 11 s (12 atoms, 128 k-points) to 1.8 min (96 atoms, 12 k-points) on 16 vCPUs (AMD EPYC), summing to 26 min.", "r²SCAN DFPT permittivity and Born charges with their ground state (12 atoms, 96 k-points, 700-point k-mesh for the density and further k-points of its own for the field's response): 1.8 min on 16 vCPUs (AMD EPYC).", "phonopy, phonon spectrum and thermal properties from given force constants (12 atoms): 5 s on 4 vCPUs (Intel Xeon).", "phonopy, phonon spectrum and thermal properties from given force constants (12 atoms): 15 s on 1 vCPU (Intel Xeon).", "phonopy, phonon density of states from given force constants (12 atoms): 4 s on 1 vCPU (Intel Xeon).", "phonopy, phonon dispersion from given force constants (12 atoms): 1 s on 1 vCPU (Intel Xeon).", "Together these used 7.6 vCPU-hours."]}}